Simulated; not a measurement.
{"formula": "MnC6H2O4N2·2H2O", "space_group": "P-1", "property": "band gap and magnetic moments under pressure", "method": {"name": "r²SCAN+rVV10, from cells of slightly less and more volume with the shape and atoms relaxed, at 0 K", "program": "dft", "known_error": "In our tests of r²SCAN on nine mostly stiff crystals without moments, the gap's dE/d ln V was on average 1.0 eV from the measured one and its dE/dP 7 meV per GPa, though a soft crystal's error per GPa can be many times that, and those tests say nothing of a magnet's slopes."}, "notes": ["Its molecules, chains or layers are only weakly bound to one another, so the modulus, and any slope per GPa, is rough.", "The remaining notes are on the crystal's structure and ground state.", "Without a U, the gap in r²SCAN+rVV10 of a compound with moments on an open d shell can be several times too narrow.", "r²SCAN+rVV10 can choose the wrong magnetic order, or give one to a crystal that really has none."], "values": {"gap_slope_with_pressure_meV_per_GPa": -101, "gap_slope_with_log_volume_eV": 1.87, "least_direct_gap_slope_with_log_volume_eV": 1.72, "log_moment_slope_with_log_volume": 0.01, "hydrostatic_bulk_modulus_GPa": 18.6}, "structure": {"cell": {"a": 4.892, "b": 6.432, "c": 7.274, "alpha": 101.4, "beta": 102.89, "gamma": 111.92}, "sites": [["Mn", "1a", 0, 0, 0], ["C", "2i", 0.0946, 0.8747, 0.3823], ["C", "2i", 0.1034, 0.8559, 0.5707], ["C", "2i", 0.216, 0.7414, 0.2531], ["O", "2i", 0.194, 0.7683, 0.0827], ["O", "2i", 0.3339, 0.6225, 0.3245], ["O", "2i", 0.455, 0.2949, 0.1326], ["N", "2i", 0.01, 0.9823, 0.6878], ["H", "2i", 0.193, 0.7423, 0.6275], ["H", "2i", 0.4025, 0.6819, 0.9457], ["H", "2i", 0.4419, 0.4411, 0.1945]], "relaxed_in": "r²SCAN+rVV10", "starting_structure": "a measured one from the Crystallography Open Database"}, "ground_state": {"method": "r²SCAN+rVV10", "program": "dft", "energy_above_hull_meV_per_atom": 161, "band_gap_eV": 0.61, "magnetic_order": "antiferromagnetic"}, "notes_on_the_results": {"notes": ["With 2% less and more volume (steps of 0.02 in ln V), and the shape and atoms relaxed, in the same magnetic order, the pressure changes by +0.41 and −0.33 GPa, which is a bulk modulus of 18.6 GPa. Each 1% of volume changes a by 0.40%, b by 0.29% and c by 0.06%, and the angles too.", "The r²SCAN+rVV10 gap changes by −40 meV when squeezed and by +35 meV when stretched, so dE/d ln V is 1.87 eV and dE/dP is −100.6 meV per GPa.", "The least direct gap changes by −37 meV when squeezed and by +32 meV when stretched, so its dE/d ln V is 1.72 eV and its dE/dP is −92.4 meV per GPa.", "The integral of the spin density's size, which is 0.24 μB per atom, changes by −0.02% when squeezed and by +0.01% when stretched, so d ln m/d ln V is 0.01.", "The remaining notes are on the crystal's structure and ground state.", "Its volume ends 7% smaller than in the measured structure from which it began. The calculation leaves out thermal and zero-point expansion."]}, "run_times": {"this_property": ["r²SCAN+rVV10 relaxation in a fixed cell, 11 runs (42 atoms, 100 k-points, spin-polarised): from 40 s (2 steps) to 1.7 min (7 steps) on 16 vCPUs, summing to 12 min.", "r²SCAN+rVV10 single point with band energies, 3 runs (42 atoms, 100 k-points, bands at 78 k-points, spin-polarised): 32 to 52 s each on 16 vCPUs (AMD EPYC), summing to 2.1 min.", "Together these used 3.7 vCPU-hours."]}}